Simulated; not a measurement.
{"formula": "CuZn2Ga6", "space_group": "R3", "property": "optical response and colour of a metal", "method": {"name": "r²SCAN", "program": "dft", "known_error": "In our tests on 21 metals, its reflectance near 633 nm missed the measured one by 4 percentage points in the median, but by 19 to 28 in copper, TiN and AuAl₂, and in an earlier test by 38 in VN."}, "notes": ["The spectrum is that of independent particles, without local fields or spin–orbit coupling. The free electrons' damping isn't calculated, but taken as 0.1 eV. The transitions between bands are smeared by 0.1 eV, and their lifetimes, which would smooth peaks and dips, are left out.", "A reflectance is a flat surface's at normal incidence, and the colour is that of its mirror reflection in daylight. They and ε are means over polarisations. The film is free-standing and has that mean ε, and the sunlight is AM1.5G. The sphere is far smaller than the wavelength, and a value for a range is a mean over photon energy.", "The lowest plasmon is taken as the first energy at which ε₁ rises through zero with an ε₂ under 2, or under 5 if that zero is sharp. The strongest peak of energy loss can lie far higher. Over 8 eV ε₁ often grazes zero, so the plasmon can be many eV wide, and another zero could have counted. Its energy hasn't been tested against measurement."], "structure": {"cell": {"a": 5.988, "c": 14.885}, "sites": [["Cu", "3a", 0, 0, 0], ["Zn", "3a", 0, 0, 0.1674], ["Zn", "3a", 0, 0, 0.3331], ["Ga", "9b", 0.0352, 0.6029, 0.2316], ["Ga", "9b", 0.0699, 0.4204, 0.4094]], "relaxed_in": "r²SCAN", "starting_structure": "a calculated one from the Alexandria database"}, "values": {"unscreened_plasma_energy_of_free_electrons_eV": 7.13, "least_unscreened_plasma_energy_over_polarisations_eV": 6.98, "polarisation_of_plasmon_and_onset": "none, as they are those of the mean ε", "lowest_plasmon_eV": 13.52, "interband_onset_eV": null, "reflectance_percent": {"450 nm": 85, "550 nm": 86, "633 nm": 86, "650 nm": 87}, "permittivity_at_633_nm": {"ε1": -41, "ε2": 24}, "interband_ε2": {"0.5 eV": 264, "0.75 eV": 166, "1 eV": 97, "1.25 eV": 71, "1.5 eV": 42, "2 eV": 22, "3 eV": 7.8, "5 eV": 2.6}, "plasmonic_quality_−ε1/ε2_at_633_nm": 1.8, "colour_CIELAB": {"L*": 94, "a*": 0, "b*": 0, "C*": 1}, "sunlight_absorbed_by_an_opaque_piece_percent": 13, "daylight_through_a_10_nm_film_percent": 12, "width_of_hyperbolic_range_eV": 0.0, "absorption_of_a_small_sphere_in_water_um2_per_um3": {"400 to 700 nm": 4.7, "700 to 1350 nm": 1.1}, "mean_interband_ε2_from_800_to_2500_nm": 116}, "ground_state": {"method": "r²SCAN", "program": "dft", "energy_above_hull_meV_per_atom": 143, "magnetic_order": "none"}, "notes_on_the_results": {"notes": ["The free electrons' plasma energy is 7.13 eV (7.2 across c and 7.0 along c). With the transitions between bands, the lowest plasmon lies at 13.52 eV, where the mean ε₁ rises through zero and ε₂, with the free electrons' part, is 0.33.", "The mean ε₂ of the transitions between bands is already over 1 at 0.3 eV, the lowest energy that is looked at, so no onset is given. A clear window, in which it stays under 1 just above the plasmon, is looked for only where the plasmon lies under 5 eV.", "The absorption of a small sphere of it in water has no strong, clear peak between 0.5 and 5 eV, but rises to 78 μm² per μm³ by 5 eV. The sphere's plasmon needs ε₁ near −3.5 and a small ε₂."]}, "run_times": {"this_property": ["r²SCAN single point with independent-particle optics (9 atoms, 432 k-points, 110 bands, k·p interpolation between the k-points): 2.9 min on 4 vCPUs (Intel Xeon)."]}}